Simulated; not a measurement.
{"formula": "La2AgAu", "space_group": "P2_1/m", "property": "Mössbauer parameters", "of": {"nucleus": "197Au"}, "method": {"name": "r²SCAN", "program": "dft", "known_error": "Those of linear gold(I) were 11 to 38% too small, and those of square-planar gold(III) up to 1.9 mm/s off, most of all where the measured one is near zero."}, "notes": ["Spin–orbit coupling is left out, which can move the gradients at and beside Au. In our tests it moved some heavy elements' by next to nothing, and Bi's in Bi₂Se₃ by over half.", "The line was fitted to shifts from −1.47 to +2.45 mm/s, so one outside that range may be further off."], "caution": "The crystal's structure or ground state is in some doubt; see the notes after the results.", "values": {"sites": {"Au": {"isomer_shift_mm_per_s": null, "quadrupole_splitting_mm_per_s": 1.22, "Vzz_1e21_V_per_m2": 10.5, "asymmetry": 0.77, "Vzz_axis": "at 90° to its shortest bond (to La)"}}}, "structure": {"cell": {"a": 5.978, "b": 4.915, "c": 7.672, "beta": 89.99}, "sites": [["La", "2e", 0.1364, 0.25, 0.3068], ["La", "2e", 0.3527, 0.25, 0.8243], ["Ag", "2e", 0.6321, 0.25, 0.4654], ["Au", "2e", 0.8458, 0.25, 0.9563]], "relaxed_in": "r²SCAN", "starting_structure": "a calculated one from the Open Quantum Materials Database"}, "ground_state": {"method": "r²SCAN", "program": "dft", "energy_above_hull_meV_per_atom": 0, "magnetic_order": "none"}, "notes_on_the_results": {"notes": ["The parameters are for atoms at rest. Velocities are for the γ ray of 77.3 keV. The splitting has the sign of eQVzz, for the ground level's tabulated quadrupole moment Q of +547 mb (Stone, IAEA, INDC(NDS)-0833, 2021).", "At Au the isomer shift comes out as +7.07 mm/s.", "By Löwdin's projections in the DFT code, Au's d orbitals hold 9.55 electrons, and dxy + dx²−y² − (dxz + dyz)/2 − dz² is −0.02, with z along the axis of Vzz. These counts move charge from anions to cations, so they compare only between sites with like neighbours, and to about 0.03 electron. A positive imbalance makes Vzz more positive, but uneven p orbitals, which aren't counted, often outweigh it.", "The isomer shift is against a source in Pt, from the density at the nucleus by a straight line that is fitted to the measured shifts of 12 sites. It misses those by nearly a fifth of their range, so the shift isn't given as a value.", "The remaining notes are on the crystal's structure and ground state.", "Learned potentials relaxed some other structures of this formula and put them higher, and DFT didn't calculate them, so one may still be lower."]}, "run_times": {"this_property": ["r²SCAN single point with electric field gradients (8 atoms, 1,764 k-points): 63 s on 16 vCPUs (Intel Xeon).", "r²SCAN single point with electric field gradients on a coarser k-mesh as a check (8 atoms, 840 k-points): 3.1 min on 4 vCPUs (Intel Xeon).", "r²SCAN single point (8 atoms, 400 k-points): 17 s on 16 vCPUs (AMD EPYC).", "Together these used 34 vCPU-minutes."]}}